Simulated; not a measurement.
{"formula": "Ca4C3S", "space_group": "P-1", "property": "relaxed structure and formation energy", "method": {"name": "r²SCAN", "program": "dft", "known_error": "On alloys and other crystals with few anions or none in our tests, it missed measured formation enthalpies by 0.05 eV per atom and volumes by 1.5% on average. Its competing phases and elements may have used any of our builds. Put on one zero, their energies agreed within 0.13 meV per atom in nine of ten, but about one magnetic run in fifty ended in another state."}, "notes": ["A learned potential took the relaxation's first steps, and DFT finished it. No distortion of lower symmetry was looked for, except any that an order of spins or orbitals brings, so the crystal may be unstable against one.", "A label such as Ca1 counts that element's sites, in the structure's order.", "Our list of phases has no other structure of this formula, so none was compared.", "r²SCAN can give a metal moments that are too large, or that the real one lacks, and can choose the wrong order."], "caution": "Some of these results are doubtful; see the notes after them.", "values": {"formation_energy_eV_per_atom": -0.678, "energy_above_hull_meV_per_atom": 112, "cohesive_energy_eV_per_atom": 4.94, "band_gap_eV": 0.0, "states_at_fermi_level_per_eV_per_atom": 0.03, "unenhanced_sommerfeld_coefficient_mJ_per_K2_per_mol_of_atoms": 0.06, "density_g_per_cm3": 2.35, "volume_Å3_per_atom": 20.15, "magnetic_order": "antiferromagnetic", "kind_of_order_is_decided_in_this_method": true, "net_moment_μB_per_formula_unit": 0.0, "dimensions_of_bonding": 3, "is_polar": false, "nearest_neighbours_Å": {"C–C": 1.34, "Ca–C": 2.49, "Ca–S": 2.72}, "neighbours": {"Ca1": "4 C at 2.56 to 2.92 Å and 1 S at 2.76 Å", "Ca2": "3 C (1 at 2.49, 1 at 2.69 and 1 at 2.86 Å) and 2 S at 2.72 and 2.87 Å [1 more C at 2.96 Å]", "C1": "2 C at 1.34 Å (180° apart) and 4 Ca (2 at 2.49 and 2 at 2.92 Å)", "C2": "1 C at 1.34 Å and 5 Ca at 2.56 to 2.86 Å", "S": "6 Ca (2 at 2.72, 2 at 2.76 and 2 at 2.87 Å)"}, "shortest_distances_of_other_pairs_Å": {"Ca–Ca": 3.36}, "lowest_mixture_of_other_formulas": [{"formula": "Ca2C3", "space_group": "C2/m", "share_of_atoms": 0.625, "formation_energy_eV_per_atom": -0.28, "structure_is_from": "our own calculations"}, {"formula": "CaS", "space_group": "Fm-3m", "share_of_atoms": 0.25, "formation_energy_eV_per_atom": -2.461, "structure_is_from": "the Materials Project"}, {"formula": "Ca", "share_of_atoms": 0.125}], "energy_above_that_mixture_meV_per_atom": 112}, "structure": {"cell": {"a": 3.893, "b": 6.047, "c": 7.232, "alpha": 76.49, "beta": 77, "gamma": 84.85}, "sites": [["Ca", "2i", 0.1961, 0.3455, 0.176], ["Ca", "2i", 0.4159, 0.1893, 0.701], ["C", "1a", 0, 0, 0], ["C", "2i", 0.1713, 0.7965, 0.0215], ["S", "1b", 0, 0, 0.5]], "relaxed_in": "r²SCAN", "before_relaxation": {"source": "a calculated one from the Open Quantum Materials Database", "space_group": "P-1", "cell": {"a": 3.885, "b": 6.077, "c": 7.226, "alpha": 76.33, "beta": 77.1, "gamma": 84.33}, "sites": [["Ca", "2i", 0.1985, 0.3472, 0.1784], ["Ca", "2i", 0.4124, 0.1904, 0.6997], ["C", "1a", 0, 0, 0], ["C", "2i", 0.1723, 0.7949, 0.0197], ["S", "1b", 0, 0, 0.5]]}}, "notes_on_the_results": {"notes": ["The hull is built from a list of measured and predicted phases of these elements, in the same method. Most of those were relaxed by a learned potential and then loosely by DFT, which in a few left the potential's cell as it was. Unlike the crystal, the competing phases and elements weren't searched for opposed orders of spins that no one atom holds, which could lower some of them.", "The states at the Fermi level are averaged over about 0.1 eV. Its bands overlap so little that this average may be what gives it most of them, so they and the Sommerfeld coefficient are only rough.", "Through its 4 C and 1 S, Ca1 shares a face with 1 Ca, edges with 3 Ca, and corners with 11 Ca (Ca–S/C–Ca 78 to 180°). Through its 3 C and 2 S, Ca2 shares a face with 1 Ca, edges with 4 Ca, and corners with 10 Ca (Ca–S/C–Ca 78 to 180°).", "The formation energy is relative to fcc Ca, graphite and orthorhombic S₈.", "Each spin is spread over several atoms or lies between them. The spin density's absolute value adds up to 1.20 μB per formula unit, and the moments within atomic spheres, without their signs, to 0.18. The state that counts as parallel spins has a net moment of 0.50 μB per formula unit, though part of that state's own spin density is opposed, so that its absolute value adds up to 0.79.", "Any gap is under 0.05 eV, as the valence and conduction bands touch or nearly do. They are at most 0.01 eV apart."]}, "run_times": {"relaxation_and_ground_state": ["The learned potential PET-MAD, first guess at the structure, which DFT may not use (8 atoms): 14 s on 4 vCPUs (AMD EPYC).", "r²SCAN single point, 2 runs (8 atoms): 8 s (72 k-points, spin-polarised) and 10 s (216 k-points, light settings) on 4 vCPUs (AMD EPYC).", "r²SCAN single point, 11 runs: from 8 s (8 atoms, 216 k-points, spin-polarised, light settings) to 84 s (8 atoms, 624 k-points, spin-polarised) on 16 vCPUs, summing to 3.5 min.", "r²SCAN relaxation, 2 runs (8 atoms, 264 k-points, 6 steps): 9 s and 26 s (spin-polarised) on 16 vCPUs.", "r²SCAN single point, 27 runs (spin-polarised): from 15 s (8 atoms, 120 k-points, light settings) to 5.3 min (16 atoms, 288 k-points) on 4 vCPUs (Intel Xeon), summing to 38 min.", "r²SCAN relaxation (16 atoms, 140 k-points, spin-polarised, 5 steps): 25 s on 16 vCPUs (Intel Xeon).", "r²SCAN single point with band energies, 3 runs (16 atoms, 312 k-points, spin-polarised): from 35 s (bands at 15 k-points) to 87 s (bands at 198 k-points) on 16 vCPUs, summing to 3.2 min.", "Together these used 4.6 vCPU-hours."]}}